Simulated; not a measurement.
{"formula": "Ca2SnVO6", "space_group": "P2_1/c", "property": "phonon spectrum", "method": {"name": "harmonic phonons by finite displacements in r²SCAN+U", "program": "The DFT code for the forces and phonopy 4.13 for the interpolation, with our own scripts for the force constants and sums", "known_error": "In our tests of r²SCAN on magnetic insulators, mostly with a U, the highest optical frequency at Γ, without any longitudinal shift, was typically 1% from the measured one and at worst 35% (17 crystals), and the entropy, which lacks the spins' part, up to 22% too low (4)."}, "notes": ["The force constants are from frozen waves at 8 distinct wavevectors, on a superlattice that is at least 10 Å across.", "The LO–TO splitting is from Born charges and ε∞ found by perturbation theory with PBEsol+U, on the crystal as relaxed in PBEsol+U, with a U of 2.4 eV on V, so the longitudinal modes and the highest frequency are less sure than the rest.", "The sums over the modes are given whether or not the crystal survives to each temperature, and leave out anharmonicity, thermal expansion and the spins' part.", "An instability between the calculated wavevectors could be missed, as could a weak one to a uniform strain.", "The Debye temperature is that of a Debye spectrum with the same mean frequency, and can lie far from the usual one, which rests on the sound waves.", "The dispersion's lines are in the reciprocal axes of the conventional cell, and run from Γ up to the wave that doubles the primitive cell. A point with * is interpolated, which is least sure for the lowest branches, and can make a real mode imaginary. At ζ = 0 the longitudinal modes have their shift for that direction.", "Wavevectors q are in the reciprocal axes of the conventional cell.", "The values leave out spin–orbit coupling.", "The remaining notes are on the crystal's structure and ground state.", "r²SCAN+U can choose the wrong magnetic order, or give one to a crystal that really has none.", "A U can give moments to a compound with one d electron that really has none, as it does the metal SrVO₃, and VO₂, whose ions really pair."], "structure": {"cell": {"a": 5.383, "b": 5.553, "c": 9.403, "beta": 124.38}, "sites": [["Ca", "4e", 0.262, 0.0508, 0.7504], ["Sn", "2a", 0, 0, 0], ["V", "2d", 0.5, 0, 0.5], ["O", "4e", 0.1638, 0.0303, 0.255], ["O", "4e", 0.2622, 0.6936, 0.0438], ["O", "4e", 0.3528, 0.2092, 0.0506]], "relaxed_in": "r²SCAN+U (U = 1 eV on V)", "starting_structure": "a calculated one from the Alexandria database"}, "values": {"has_imaginary_modes": false, "highest_frequency_cm-1": 759, "optical_frequencies_at_gamma_cm-1": [119, 126, 145, 158, 164, 171, 175, 176, 180, 186, 199, 201, 212, 213, 217, 223, 233, 239, 247, 248, 262, 266, 277, 285, 292, 298, 311, 312, 329, 338, 344, 350, 353, 355, 373, 377, 379, 403, 431, 444, 448, 450, 453, 477, 492, 496, 512, 532, 548, 548, 571, 591, 592, 601, 695, 741, 759], "frequencies_at_zone_boundary_cm-1": {"q = (0, 0, 1/2)": [83, 83, 89, 89, 145, 145, 152, 152, 173, 173, 188, 188, 197, 197, 201, 201, 214, 214, 238, 238, 245, 245, 250, 250, 267, 267, 292, 292, 296, 296, 336, 336, 344, 344, 355, 355, 370, 370, 388, 388, 435, 435, 446, 446, 465, 465, 492, 492, 494, 494, 547, 547, 553, 553, 595, 595, 714, 714, 754, 754], "q = (1/2, 1/2, 1/2)": [99, 99, 112, 112, 140, 140, 150, 150, 162, 162, 170, 170, 170, 170, 199, 199, 206, 206, 239, 239, 252, 252, 256, 256, 269, 269, 295, 295, 322, 322, 326, 326, 346, 346, 372, 372, 390, 390, 390, 390, 434, 434, 442, 442, 475, 475, 508, 508, 517, 517, 550, 550, 575, 575, 593, 593, 700, 700, 737, 737], "q = (1/2, 0, 0)": [101, 110, 118, 123, 125, 135, 146, 148, 157, 164, 164, 175, 200, 210, 212, 220, 220, 232, 240, 243, 248, 253, 254, 261, 276, 283, 289, 292, 299, 306, 320, 336, 346, 350, 351, 372, 373, 376, 383, 387, 402, 402, 411, 417, 477, 478, 489, 498, 498, 515, 517, 518, 540, 568, 599, 609, 737, 743, 755, 757], "q = (0, 1/2, 1/2)": [106, 106, 120, 120, 125, 125, 147, 147, 148, 148, 177, 177, 209, 209, 224, 224, 230, 230, 242, 242, 248, 248, 268, 268, 277, 277, 296, 296, 312, 312, 328, 328, 338, 338, 354, 354, 384, 384, 385, 385, 415, 415, 419, 419, 481, 481, 485, 485, 501, 501, 517, 517, 560, 560, 609, 609, 739, 739, 752, 752], "q = (1/2, 0, 1/2)": [106, 106, 114, 114, 137, 137, 142, 142, 159, 159, 166, 166, 203, 203, 212, 212, 228, 228, 241, 241, 245, 245, 259, 259, 269, 269, 296, 296, 319, 319, 323, 323, 342, 342, 353, 353, 375, 375, 400, 400, 408, 408, 418, 418, 482, 482, 493, 493, 512, 512, 529, 529, 568, 568, 588, 588, 734, 734, 752, 752], "q = (0, 1/2, 0)": [108, 108, 118, 118, 139, 139, 140, 140, 170, 170, 172, 172, 189, 189, 206, 206, 223, 223, 243, 243, 244, 244, 258, 258, 273, 273, 309, 309, 314, 314, 329, 329, 348, 348, 351, 351, 379, 379, 398, 398, 414, 414, 427, 427, 478, 478, 491, 491, 511, 511, 533, 533, 580, 580, 582, 582, 732, 732, 746, 746], "q = (1/2, 1/2, 0)": [117, 117, 123, 123, 135, 135, 138, 138, 157, 157, 161, 161, 172, 172, 194, 194, 227, 227, 240, 240, 245, 245, 256, 256, 294, 294, 298, 298, 317, 317, 332, 332, 358, 358, 374, 374, 378, 378, 398, 398, 406, 406, 420, 420, 488, 488, 501, 501, 514, 514, 554, 554, 565, 565, 594, 594, 711, 711, 741, 741]}, "dispersion_cm-1": {"(ζ, 0, 0)": {"ζ = 0": [0, 0, 0, 119, 132, 145, 159, 164, 171, 175, 176, 180, 186, 199, 201, 212, 217, 218, 223, 233, 247, 248, 251, 262, 277, 285, 291, 292, 298, 312, 328, 337, 338, 344, 350, 353, 355, 373, 377, 400, 431, 444, 446, 450, 453, 477, 492, 496, 507, 512, 532, 548, 555, 571, 592, 593, 695, 719, 741, 759], "ζ = 1/4*": [66, 80, 114, 124, 128, 130, 148, 158, 162, 170, 177, 179, 183, 202, 203, 206, 214, 224, 235, 236, 242, 258, 259, 270, 271, 288, 289, 290, 303, 314, 324, 328, 330, 350, 351, 361, 365, 373, 383, 395, 420, 422, 426, 428, 463, 484, 491, 499, 510, 512, 519, 535, 552, 565, 593, 599, 719, 730, 750, 758], "ζ = 1/2": [101, 110, 118, 123, 125, 135, 146, 148, 157, 164, 164, 175, 200, 210, 212, 220, 220, 232, 240, 243, 248, 253, 254, 261, 276, 283, 289, 292, 299, 306, 320, 336, 346, 350, 351, 372, 373, 376, 383, 387, 402, 402, 411, 417, 477, 478, 489, 498, 498, 515, 517, 518, 540, 568, 599, 609, 737, 743, 755, 757]}, "(0, ζ, 0)": {"ζ = 0": [0, 0, 0, 120, 126, 150, 158, 164, 173, 175, 176, 184, 186, 199, 201, 213, 213, 217, 225, 233, 239, 248, 252, 262, 266, 285, 285, 298, 311, 312, 318, 329, 344, 345, 353, 355, 373, 374, 379, 403, 431, 443, 444, 448, 450, 471, 477, 492, 496, 525, 532, 548, 566, 578, 591, 601, 695, 719, 741, 759], "ζ = 1/4*": [63, 67, 107, 127, 130, 140, 143, 160, 170, 174, 175, 184, 190, 193, 198, 205, 209, 223, 229, 229, 240, 253, 257, 258, 282, 287, 288, 298, 311, 320, 330, 335, 341, 343, 349, 359, 371, 377, 383, 408, 418, 424, 433, 446, 458, 472, 488, 500, 503, 519, 526, 544, 570, 580, 587, 592, 709, 725, 743, 757], "ζ = 1/2": [108, 108, 118, 118, 139, 139, 140, 140, 170, 170, 172, 172, 189, 189, 206, 206, 223, 223, 243, 243, 244, 244, 258, 258, 273, 273, 309, 309, 314, 314, 329, 329, 348, 348, 351, 351, 379, 379, 398, 398, 414, 414, 427, 427, 478, 478, 491, 491, 511, 511, 533, 533, 580, 580, 582, 582, 732, 732, 746, 746]}, "(0, 0, ζ)": {"ζ = 0": [0, 0, 0, 119, 127, 145, 159, 164, 171, 176, 180, 186, 199, 201, 201, 212, 214, 217, 223, 233, 241, 247, 248, 262, 277, 283, 285, 292, 299, 312, 324, 338, 344, 346, 350, 353, 355, 377, 378, 399, 431, 444, 448, 450, 453, 475, 477, 492, 496, 512, 532, 548, 548, 571, 592, 601, 695, 712, 741, 759], "ζ = 1/4*": [44, 48, 82, 111, 117, 145, 154, 164, 169, 182, 184, 193, 196, 202, 204, 207, 211, 214, 223, 234, 242, 247, 253, 253, 272, 282, 283, 290, 294, 312, 327, 340, 344, 347, 348, 354, 362, 376, 381, 394, 433, 440, 446, 451, 454, 474, 479, 492, 496, 506, 535, 550, 550, 563, 592, 599, 704, 715, 746, 759], "ζ = 1/2": [83, 83, 89, 89, 145, 145, 152, 152, 173, 173, 188, 188, 197, 197, 201, 201, 214, 214, 238, 238, 245, 245, 250, 250, 267, 267, 292, 292, 296, 296, 336, 336, 344, 344, 355, 355, 370, 370, 388, 388, 435, 435, 446, 446, 465, 465, 492, 492, 494, 494, 547, 547, 553, 553, 595, 595, 714, 714, 754, 754]}}, "density_of_states": {"bin_width_cm-1": 40, "percent_of_modes": [0, 1, 4, 9, 9, 10, 9, 7, 9, 8, 7, 2, 9, 4, 5, 1, 0, 1, 5]}, "mean_frequency_cm-1": 346, "mean_frequency_by_element_cm-1": {"Ca": 215, "Sn": 216, "V": 312, "O": 417}, "debye_temperature_of_the_mean_frequency_K": 663, "widest_gap_cm-1": 83, "branch_groups": [{"branches": 56, "range_cm-1": [0, 612], "kinetic_energy_percent": {"O": 58, "Ca": 21, "Sn": 11, "V": 10}}, {"branches": 4, "range_cm-1": [695, 759], "kinetic_energy_percent": {"O": 94}}], "zero_point_energy_meV_per_atom": 64.3, "vibrational_free_energy_meV_per_atom": {"50 K": 64, "100 K": 63, "200 K": 55, "298 K": 40, "600 K": -45, "1000 K": -212}, "vibrational_entropy_J_per_K_mol_atoms": {"50 K": 0.7, "100 K": 3.7, "200 K": 11.7, "298 K": 18.7, "600 K": 33.9, "1000 K": 46.1}, "isochoric_heat_capacity_J_per_K_mol_atoms": {"50 K": 2.0, "100 K": 7.4, "200 K": 15.5, "298 K": 19.5, "600 K": 23.3, "1000 K": 24.3}, "isochoric_specific_heat_at_298_K_J_per_g_K": 0.563, "mean_on_site_force_constant_N_per_m": {"Ca": 128, "Sn": 429, "V": 343, "O": 190}, "rms_displacement_along_one_axis_at_298_K_Å": {"Ca": 0.081, "Sn": 0.054, "V": 0.058, "O": 0.079}, "rms_displacement_along_one_axis_at_0_K_Å": {"Ca": 0.048, "Sn": 0.029, "V": 0.036, "O": 0.056}, "rms_displacement_by_axis_at_298_K_Å": {"Ca": {"a": 0.079, "b": 0.079, "c": 0.082}, "Sn": {"a": 0.054, "b": 0.055, "c": 0.055}, "V": {"a": 0.059, "b": 0.058, "c": 0.058}, "O": {"a": 0.077, "b": 0.079, "c": 0.079}}}, "ground_state": {"method": "r²SCAN+U", "program": "dft", "energy_above_hull_meV_per_atom": 28, "magnetic_order": "ferromagnetic"}, "notes_on_the_results": {"notes": ["The optical frequencies at Γ are without the shift of the longitudinal modes, which takes none above the highest.", "The zone's boundary is listed only where a wave doubles the cell. The softest mode there has 39% of its kinetic energy on Sn, 26% on O, 23% on Ca and 12% on V, and moves the atoms mostly along a.", "The forces are those of its calculated ferromagnetic order at 0 K."]}, "run_times": {"this_property": ["r²SCAN+U single point, 145 runs (spin-polarised): from 26 s (20 atoms, 128 k-points) to 2.5 min (40 atoms, 64 k-points) on 16 vCPUs (AMD EPYC), summing to 3.8 h.", "PBEsol+U single point, 4 runs (20 atoms, spin-polarised): from 9 s (24 k-points, light settings) to 18 s (36 k-points) on 4 vCPUs (AMD EPYC), summing to 53 s.", "PBEsol+U single point (20 atoms, 168 k-points, spin-polarised): 16 s on 16 vCPUs (AMD EPYC).", "PBEsol+U search for the lowest filling of the orbitals, 2 runs (20 atoms, 12 k-points, spin-polarised, light settings): 10 to 94 s each on 4 vCPUs (AMD EPYC).", "PBEsol+U relaxation (20 atoms, 36 k-points, spin-polarised, 7 steps): 20 s on 16 vCPUs (AMD EPYC).", "PBEsol+U single point with band energies, 3 runs (20 atoms, 168 k-points, spin-polarised): from 17 s (bands at 25 k-points) to 22 s (bands at 99 k-points) on 16 vCPUs (AMD EPYC), summing to 59 s.", "PBEsol+U DFPT permittivity and Born charges with their ground state (20 atoms, 96 k-points, further k-points of its own for the field's response, spin-polarised): 91 s on 16 vCPUs (AMD EPYC).", "phonopy, phonon spectrum and thermal properties from given force constants (20 atoms): 16 s on 4 vCPUs (Intel Xeon).", "phonopy, phonon density of states from given force constants (20 atoms): 6 s on 4 vCPUs (Intel Xeon).", "phonopy, phonon dispersion from given force constants (20 atoms): 2 s on 4 vCPUs (Intel Xeon).", "Together these used 62 vCPU-hours."]}}